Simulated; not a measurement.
{"film": "organosilicate glass (SiCOH) with one methyl group to three Si", "guest": "Ni", "charge": "+1", "method": "Plane-wave PAW DFT in our DFT code, at Γ, in fixed periodic cells with one added atom of the guest. Many starts were proposed by a learned potential, and r²SCAN found every structure here, with a cutoff of 330 eV, coarse grids and a held total spin. Energies are single points at those structures, with a free spin and the program's search for lower electronic states, in r²SCAN, r²SCAN+rVV10 and PBEsol at 570 eV, and in HSE06 and DD-PBE0 at 510 eV. (The cutoffs are smooth, and the program's warnings quote their upper ends, 10% higher.) Another method may prefer another site, spin or path than r²SCAN's. DD-PBE0 is PBE0 with 1/ε∞ of exact exchange, here 0.48. A full shell with a wide gap was tested for a magnetic state only in r²SCAN. There is no spin–orbit coupling, and no thermal or zero-point term. A cell's highest filled and lowest empty Kohn–Sham levels are given where they lie at the guest, shifted for its images, which can put them outside the gap.", "cells": "The film is modelled by 5 periodic cells, with no surface, which were chosen from 12 for a low energy and a wide gap. Each was built from chosen groups, with no dangling bond, by Wooten, Winer and Weaire's bond switching on our own rough springs, at a chosen 1.72 g/cm³, so its chemistry is assumed, and a deposited film has more defects. The learned potential PET-MAD-S 1.6 then relaxed each, with or without a brief anneal, and kept whichever of 60 or more local disturbances lowered it, and r²SCAN+rVV10 relaxed it to zero stress. This record uses 3 of them.", "check_against_measurements": "This film and charge haven't been checked. In the method's main check, which it missed, singly charged ions' barriers in SiO₂ and As₂Se₃ were about a quarter too low. Six looser comparisons were from 56% too low to 31% too high, and four disputed or doubtful measurements were missed by factors of 2 to 9.", "known_errors": "Cells' barriers scatter by a median 21% of their mean. A missed chain leaves a barrier too high, and a missed site too low. Searched twice as hard from another seed, 11 barriers under 2.8 eV moved by a mean of 7% (37% at worst). Higher ones are usually too high: 11 moved by a mean of 12% (39% at worst), mostly downwards. The RPA, at r²SCAN's structures, differed from 113 full shells' barriers by a mean of 4%, and VASP's r²SCAN from 14 barriers by 1%. In cells four times as large, 9 barriers at charge +1 moved by a mean of 1.4%, and 3 other saddles weren't found again. Real films have rarer and deeper traps, and other defects, than a few small cells do.", "film_alone": {"atoms_in_a_cell": {"Si": 30, "C": 10, "O": 55, "H": 30}, "density_g_per_cm3": 1.79, "r²SCAN_permittivity_at_Γ_as_a_median_of_three_cells": {"static": 3.27, "optical": 2.07}, "gap_at_Γ_eV": {"r²SCAN": 6.36, "r²SCAN+rVV10": 6.22, "PBEsol": 5.68, "HSE06": 7.25, "DD-PBE0": 10.12}}, "definitions": "A cell's barrier is the highest top on the lowest chain of hops found that takes the guest from its lowest site to a site at least 10 Å away, and counts from the lowest site. The search, in r²SCAN, pulled the guest from the low sites in many directions, ran elastic bands between some of them, converged the saddles that mattered, and relaxed to both sides of each. The other methods were run only at the first site and r²SCAN's one or two highest tops, so they can miss their own highest. It's that atom's own barrier, with no field and no other defect. The charge is the whole cell's, and the barrier has no correction for its images. The film's strain energy is that of its atoms as they stand, with the guest taken away, over the untouched film. Its lasting change compares the last site with the first, each emptied and relaxed. Two of the film's atoms count as bonded up to 0.33 Å over their covalent radii's sum, unless both are Si, Ge, B or P and they share two or more N, O or C neighbours. A bond is listed as broken or made only if their distance also changes by over 0.5 Å, and a metal's contacts with metals, Si or Ge aren't listed.", "this_charge's_mean_energy_over_the_stablest_at_mid-gap_eV": {"r²SCAN": 0.0, "HSE06": 0.0}, "mean_barrier_eV": {"r²SCAN": 0.86, "r²SCAN+rVV10": 0.88, "PBEsol": 0.86, "HSE06": 0.76, "DD-PBE0": 0.77}, "methods_spread_percent_of_r²SCAN's": 14, "methods_agree_on_the_cells'_order": true, "rates": {"about": "log₁₀ of the rate a second of such a move, from each method's mean barrier, with an assumed prefactor of 10¹³ a second, no field, and the film and the charge unchanged. An error of 0.2 eV is 1.5 powers of ten at 400 °C.", "100 °C": {"r²SCAN": 1.4, "r²SCAN+rVV10": 1.1, "PBEsol": 1.4, "HSE06": 2.7, "DD-PBE0": 2.6, "r²SCAN's_slowest_and_fastest_cells": [-0.7, 4.5]}, "400 °C": {"r²SCAN": 6.6, "r²SCAN+rVV10": 6.4, "PBEsol": 6.6, "HSE06": 7.3, "DD-PBE0": 7.2, "r²SCAN's_slowest_and_fastest_cells": [5.4, 8.3]}}, "by_cell": {"cell 1": {"search": "200 pulls and 12 bands met 100 sites and 27 converged saddles, in 7,861 force calls, of which the last 4,135 gained little or nothing.", "barrier_eV": {"r²SCAN": 0.93, "r²SCAN+rVV10": 0.97, "PBEsol": 0.98, "HSE06": 0.7, "DD-PBE0": 0.66}, "r²SCAN": {"lowest_site": {"film's_bonds_changed": "none", "neighbours_Å": "O 1.99, O 1.99, O 2.21, O 2.34", "guest's_Bader_charge_e": 0.74, "cell's_moment_μB": 1.0, "guest's_Hirshfeld_moment_μB": 0.93, "highest_filled_level": {"over_the_film's_valence_edge_eV": 2.14, "share_on_the_guest": 0.92}, "lowest_empty_level": {"over_the_film's_valence_edge_eV": 4.15, "share_on_the_guest": 0.83}, "film's_strain_energy_eV": 0.77, "atoms_within_3.6_Å_of_the_guest_xyz": "O 0.62 0.09 1.88; O -0.57 -0.20 -1.89; O -1.61 1.45 -0.42; O 1.53 -1.73 0.40; Si 0.95 -1.56 1.94; Si -1.36 1.26 -2.03; H 0.41 2.87 0.50; Si -0.76 -1.77 -2.46; Si 0.93 1.60 2.58; H -1.33 -2.45 1.59; O 0.39 -2.66 -1.76; O -2.31 1.16 2.02; Si 1.80 -2.57 -0.97; C 1.21 2.82 1.24; Si -2.54 2.11 0.76; H 2.15 2.60 0.73; C -0.43 -2.74 2.13; H 0.68 2.60 -2.25"}, "highest_top": {"distance_from_the_lowest_site_Å": 10.6, "film's_bonds_changed_since_then": "none", "neighbours_Å": "O 2.00, O 2.11, O 2.44", "guest's_Bader_charge_e": 0.78, "cell's_moment_μB": 1.0, "guest's_Hirshfeld_moment_μB": 0.96, "highest_filled_level": {"over_the_film's_valence_edge_eV": 2.03, "share_on_the_guest": 0.93}, "lowest_empty_level": {"over_the_film's_valence_edge_eV": 3.2, "share_on_the_guest": 0.86}, "film's_strain_energy_eV": 0.56, "atoms_within_3.6_Å_of_the_guest_xyz": "O -0.46 0.68 -1.83; O 1.85 -0.91 0.45; O 1.80 1.60 0.39; Si 2.57 0.36 -0.35; H -1.71 -2.08 0.29; Si 0.78 -0.16 -2.67; O 2.16 0.26 -1.90; H -2.69 -0.90 1.21; O 0.56 -1.77 -2.50; Si -0.75 2.31 -2.23; C -2.70 -1.88 0.73; Si 2.45 -2.38 0.92"}, "hops": [{"top_eV": 0.7, "neighbours_at_the_top_Å": "H 1.90, O 2.13, O 2.20, O 2.38, Si 2.56", "next_site_eV": 0.27, "neighbours_there_Å": "H 1.81, H 1.89, O 2.09, O 2.10, O 2.11", "guest_moves_Å": 2.9, "film's_largest_move_Å": 1.1, "lesser_sites_passed": 6}, {"top_eV": 0.73, "neighbours_at_the_top_Å": "H 1.71, H 1.86, O 1.93", "next_site_eV": 0.25, "neighbours_there_Å": "H 1.91, O 2.01, O 2.09", "guest_moves_Å": 2.0, "film's_largest_move_Å": 0.8}, {"top_eV": 0.62, "neighbours_at_the_top_Å": "O 2.00, O 2.10, O 2.12", "next_site_eV": 0.37, "neighbours_there_Å": "O 1.92, O 1.98, O 2.21", "guest_moves_Å": 3.1, "film's_largest_move_Å": 0.4, "lesser_sites_passed": 1}, {"top_eV": 0.64, "neighbours_at_the_top_Å": "O 1.94, O 1.97, O 2.37, O 2.47", "next_site_eV": 0.21, "neighbours_there_Å": "O 2.01, O 2.04, O 2.07, O 2.09", "guest_moves_Å": 1.8, "film's_largest_move_Å": 0.5}, {"top_eV": 0.62, "neighbours_at_the_top_Å": "O 2.03, O 2.17, O 2.33, O 2.41", "next_site_eV": 0.27, "neighbours_there_Å": "O 1.97, O 2.07, O 2.07", "guest_moves_Å": 2.0, "film's_largest_move_Å": 0.4, "lesser_sites_passed": 2}, {"top_eV": 0.93, "top_is": "the highest point of a pull or a band, as no saddle converged", "neighbours_at_the_top_Å": "O 2.00, O 2.11, O 2.44", "next_site_eV": 0.41, "neighbours_there_Å": "H 1.76, H 1.97, O 2.07, O 2.10", "guest_moves_Å": 4.6, "film's_largest_move_Å": 1.0, "lesser_sites_passed": 1}], "film's_bonds_changed_at_the_end": "none", "lasting_change_in_the_film_eV": 0.0}}, "cell 2": {"search": "326 pulls and 7 bands met 136 sites and 33 converged saddles, in 10,110 force calls, of which the last 3,984 gained little or nothing.", "barrier_eV": {"r²SCAN": 1.02, "r²SCAN+rVV10": 1.05, "PBEsol": 0.97, "HSE06": 1.0, "DD-PBE0": 1.06}, "r²SCAN": {"lowest_site": {"film's_bonds_changed": "none", "neighbours_Å": "O 2.07, O 2.12, O 2.13, O 2.21", "guest's_Bader_charge_e": 0.76, "cell's_moment_μB": 1.0, "guest's_Hirshfeld_moment_μB": 0.96, "highest_filled_level": {"over_the_film's_valence_edge_eV": 2.38, "share_on_the_guest": 0.92}, "lowest_empty_level": {"over_the_film's_valence_edge_eV": 4.35, "share_on_the_guest": 0.87}, "film's_strain_energy_eV": 0.72, "atoms_within_3.6_Å_of_the_guest_xyz": "O -1.71 -1.08 0.43; O -0.05 1.10 1.82; O 1.42 0.57 -1.49; O 0.91 -1.78 -0.94; Si 2.23 -0.88 -1.38; Si -1.29 -2.12 1.67; O -1.84 -1.03 -2.20; Si -2.77 -1.03 -0.88; O -0.73 -1.20 2.89; Si 0.01 0.19 3.21; Si -0.40 2.73 1.71; O -0.07 -3.05 1.13; Si 0.94 1.48 -2.80; Si 0.63 -3.27 -0.31; O -1.62 2.89 0.70; H 3.26 -0.55 0.84; O -0.40 0.82 -3.40"}, "highest_top": {"distance_from_the_lowest_site_Å": 9.7, "film's_bonds_changed_since_then": "none", "neighbours_Å": "H 1.70, O 1.99, Si 2.48, O 2.50", "guest's_Bader_charge_e": 0.75, "cell's_moment_μB": 1.0, "guest's_Hirshfeld_moment_μB": 0.97, "highest_filled_level": {"over_the_film's_valence_edge_eV": 1.03, "share_on_the_guest": 0.89}, "lowest_empty_level": {"over_the_film's_valence_edge_eV": 2.39, "share_on_the_guest": 0.9}, "film's_strain_energy_eV": 0.82, "atoms_within_3.6_Å_of_the_guest_xyz": "H 0.82 0.04 1.49; O -0.80 1.24 -1.33; C 0.07 -0.62 2.05; Si -1.06 -1.87 1.23; O -0.01 -2.49 0.15; O -2.34 -1.26 0.46; H -0.52 2.40 1.30; H -0.42 0.05 2.76; O -0.25 -0.82 -2.78; Si -2.12 1.97 -0.54; H 0.78 -1.25 2.58; C -1.59 2.25 1.19; H -1.93 1.47 1.87; Si -0.67 0.72 -2.91; H 3.42 0.26 0.49; O -3.33 0.89 -0.63"}, "hops": [{"top_eV": 0.39, "neighbours_at_the_top_Å": "O 1.95, O 1.95", "next_site_eV": 0.04, "neighbours_there_Å": "O 1.97, O 2.04, O 2.07", "guest_moves_Å": 3.3, "film's_largest_move_Å": 1.6, "lesser_sites_passed": 2}, {"top_eV": 0.39, "neighbours_at_the_top_Å": "O 2.05, O 2.07, O 2.17", "next_site_eV": 0.25, "neighbours_there_Å": "O 2.00, O 2.07, O 2.08", "guest_moves_Å": 1.6, "film's_largest_move_Å": 0.5}, {"top_eV": 0.9, "neighbours_at_the_top_Å": "O 2.00, O 2.04", "next_site_eV": 0.3, "neighbours_there_Å": "O 1.98, O 2.01, O 2.18, O 2.41", "guest_moves_Å": 2.6, "film's_largest_move_Å": 0.3}, {"top_eV": 1.01, "neighbours_at_the_top_Å": "H 1.78, H 1.92, O 1.95", "next_site_eV": 0.33, "neighbours_there_Å": "O 1.96, O 2.09, O 2.10, O 2.11", "guest_moves_Å": 6.1, "film's_largest_move_Å": 1.9, "lesser_sites_passed": 6}, {"top_eV": 0.7, "neighbours_at_the_top_Å": "O 1.99, O 2.03, O 2.17", "next_site_eV": 0.26, "neighbours_there_Å": "O 1.95, O 1.99, O 2.10", "guest_moves_Å": 2.2, "film's_largest_move_Å": 0.5, "lesser_sites_passed": 1}, {"top_eV": 1.02, "neighbours_at_the_top_Å": "H 1.70, O 1.99, Si 2.48, O 2.50", "next_site_eV": 0.8, "neighbours_there_Å": "H 1.68, H 1.93, O 1.98", "guest_moves_Å": 3.0, "film's_largest_move_Å": 0.7, "lesser_sites_passed": 2}], "film's_bonds_changed_at_the_end": "none", "lasting_change_in_the_film_eV": 0.0}}, "cell 3": {"search": "201 pulls and 12 bands met 98 sites and 32 converged saddles, in 7,126 force calls, of which the last 4,081 gained little or nothing.", "barrier_eV": {"r²SCAN": 0.63, "r²SCAN+rVV10": 0.63, "PBEsol": 0.62, "HSE06": 0.59, "DD-PBE0": 0.6}, "r²SCAN": {"lowest_site": {"film's_bonds_changed": "none", "neighbours_Å": "O 2.04, O 2.05, O 2.08, O 2.09", "guest's_Bader_charge_e": 0.75, "cell's_moment_μB": 1.0, "guest's_Hirshfeld_moment_μB": 0.93, "highest_filled_level": {"over_the_film's_valence_edge_eV": 2.34, "share_on_the_guest": 0.93}, "lowest_empty_level": {"over_the_film's_valence_edge_eV": 4.71, "share_on_the_guest": 0.85}, "film's_strain_energy_eV": 0.67, "atoms_within_3.6_Å_of_the_guest_xyz": "O 1.36 -1.51 0.19; O -1.41 1.48 0.14; O 0.26 0.87 1.87; O 0.06 -0.90 -1.89; Si 0.70 -2.23 -1.13; Si -0.54 2.19 1.32; O -0.53 -3.16 -0.71; Si -2.78 1.64 -0.77; Si 2.79 -1.49 1.06; Si 1.42 0.50 2.98; O 0.50 3.23 0.74; O 2.55 -0.33 2.18; O -2.28 1.32 -2.26; O -2.90 -1.88 -0.51; Si -0.29 -0.65 -3.49"}, "highest_top": {"distance_from_the_lowest_site_Å": 6.8, "film's_bonds_changed_since_then": "none", "neighbours_Å": "H 1.75, H 1.88, O 1.95", "guest's_Bader_charge_e": 0.75, "cell's_moment_μB": 1.0, "guest's_Hirshfeld_moment_μB": 0.93, "highest_filled_level": {"over_the_film's_valence_edge_eV": 1.57, "share_on_the_guest": 0.93}, "lowest_empty_level": {"over_the_film's_valence_edge_eV": 2.72, "share_on_the_guest": 0.81}, "film's_strain_energy_eV": 0.58, "atoms_within_3.6_Å_of_the_guest_xyz": "H -1.24 0.96 0.77; H -0.51 1.56 -0.91; O 1.44 -1.21 -0.52; C -1.25 1.70 -0.09; H -1.74 -0.42 -2.02; H -2.23 1.59 -0.53; O 2.42 0.00 1.52; O 1.19 0.21 -2.66; Si 1.49 -1.32 -2.20; Si 2.50 -1.46 0.77; O 0.34 -0.37 3.10; O -1.87 -2.52 0.43; Si 1.74 0.45 2.92; O 0.22 -2.23 -2.62; C -2.62 -1.06 -2.05; Si -0.85 3.35 0.72; Si -3.09 -1.80 -0.43"}, "hops": [{"top_eV": 0.48, "neighbours_at_the_top_Å": "O 1.93, O 1.97, O 2.28", "next_site_eV": 0.31, "neighbours_there_Å": "O 1.91, O 1.95, O 2.15", "guest_moves_Å": 1.1, "film's_largest_move_Å": 0.3}, {"top_eV": 0.62, "neighbours_at_the_top_Å": "O 1.98, O 1.99, O 2.33, O 2.35, O 2.36", "next_site_eV": 0.23, "neighbours_there_Å": "O 2.06, O 2.08, O 2.14, O 2.22", "guest_moves_Å": 2.8, "film's_largest_move_Å": 0.6, "lesser_sites_passed": 3}, {"top_eV": 0.56, "neighbours_at_the_top_Å": "H 1.69, O 1.97, O 2.50, Si 2.58", "next_site_eV": 0.3, "neighbours_there_Å": "H 1.86, O 2.03, O 2.03, O 2.49", "guest_moves_Å": 4.6, "film's_largest_move_Å": 0.5, "lesser_sites_passed": 7}, {"top_eV": 0.47, "neighbours_at_the_top_Å": "O 2.02, O 2.03", "next_site_eV": 0.27, "neighbours_there_Å": "O 2.02, O 2.07, O 2.11", "guest_moves_Å": 1.5, "film's_largest_move_Å": 0.8, "lesser_sites_passed": 1}, {"top_eV": 0.63, "neighbours_at_the_top_Å": "H 1.75, H 1.88, O 1.95", "next_site_eV": 0.02, "neighbours_there_Å": "O 1.98, O 2.01, O 2.11", "guest_moves_Å": 3.9, "film's_largest_move_Å": 0.7, "lesser_sites_passed": 4}, {"top_eV": 0.49, "top_is": "the highest point of a pull or a band, as no saddle converged", "neighbours_at_the_top_Å": "H 1.64, O 2.06, O 2.11, O 2.40", "next_site_eV": 0.42, "neighbours_there_Å": "H 1.74, O 2.04, O 2.04, H 2.07", "guest_moves_Å": 2.3, "film's_largest_move_Å": 0.9, "lesser_sites_passed": 3}], "film's_bonds_changed_at_the_end": "none", "lasting_change_in_the_film_eV": 0.0}}}, "doubts": ["Some of these results are doubtful; see the notes after them."], "notes_on_the_results": {"doubts": ["At the highest top in cell 1, the program questions the state or energy in r²SCAN+rVV10 and PBEsol (changed_orbitals).", "The highest top in cell 1 is the highest point of a pull or a band, as no saddle converged, so it's rough, and more often too high than too low.", "In cell 1 a clearly lower chain also goes 10 Å, but was followed only as far as a shallow site, so the barrier may be too high."]}, "run_times": ["further relaxations at one charge, in r²SCAN at the searches' cutoff, in our DFT code, 3 runs (126 atoms): 112 to 146 s each on one H100.", "a stretch of the search for hops, in r²SCAN at the searches' cutoff, in our DFT code, 3 runs (126 atoms): 2,094 to 2,984 s each on one H100.", "bands that could complete a lower chain, in r²SCAN at the searches' cutoff, in our DFT code, 2 runs (126 atoms): 36 to 106 s each on one H100.", "single points in r²SCAN, with the search for lower states, in our DFT code, 9 runs (125 to 126 atoms): 83 to 635 s each on 8 vCPUs (AMD EPYC, AMD EPYC 9755).", "single points in r²SCAN, then r²SCAN+rVV10, then PBEsol, with the search for lower states, in our DFT code, 8 runs (126 atoms): 180 to 478 s each on 8 vCPUs (AMD EPYC, AMD EPYC 9755).", "single points in HSE06, then DD-PBE0, with the search for lower states, in our DFT code, 8 runs (126 atoms): 27 to 51 s each on one H100.", "relaxations of the film with the guest taken out, in r²SCAN at the searches' cutoff, in our DFT code, 3 runs (125 atoms): 145 to 185 s each on 4 vCPUs (AMD EPYC, AMD EPYC 9755)."]}